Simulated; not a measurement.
{"formula": "NbAu8", "space_group": "I4/mmm", "property": "optical response and colour of a metal", "method": {"name": "r²SCAN", "program": "dft", "known_error": "In our tests on 21 metals, its reflectance near 633 nm missed the measured one by 4 percentage points in the median, but by 19 to 28 in copper, TiN and AuAl₂, and in an earlier test by 38 in VN."}, "notes": ["The spectrum is that of independent particles, without local fields or spin–orbit coupling. The free electrons' damping isn't calculated, but taken as 0.1 eV. The transitions between bands are smeared by 0.1 eV, and their lifetimes, which would smooth peaks and dips, are left out.", "A reflectance is a flat surface's at normal incidence, and the colour is that of its mirror reflection in daylight. They and ε are means over polarisations. The film is free-standing and has that mean ε, and the sunlight is AM1.5G. The sphere is far smaller than the wavelength, and a value for a range is a mean over photon energy.", "r²SCAN puts the filled d bands of Au too high, so any transitions from them begin too low, in a true metal by some tenths of an eV.", "The lowest plasmon is taken as the first energy at which ε₁ rises through zero with an ε₂ under 2, or under 5 if that zero is sharp."], "structure": {"cell": {"a": 10.574, "c": 2.863}, "sites": [["Nb", "2a", 0, 0, 0], ["Au", "8h", 0.3352, 0.3352, 0], ["Au", "8i", 0.3339, 0, 0]], "relaxed_in": "r²SCAN", "starting_structure": "a calculated one from the Alexandria database"}, "values": {"unscreened_plasma_energy_of_free_electrons_eV": 5.42, "least_unscreened_plasma_energy_over_polarisations_eV": 4.89, "polarisation_of_plasmon_and_onset": "along c", "lowest_plasmon_eV": null, "interband_onset_eV": null, "reflectance_percent": {"450 nm": 51, "550 nm": 60, "633 nm": 65, "650 nm": 67}, "permittivity_at_633_nm": {"ε1": -10, "ε2": 16}, "interband_ε2": {"0.5 eV": 115, "0.75 eV": 61, "1 eV": 34, "1.25 eV": 32, "1.5 eV": 23, "2 eV": 15, "3 eV": 10, "5 eV": 6.2}, "plasmonic_quality_−ε1/ε2_at_633_nm": 0.63, "colour_CIELAB": {"L*": 82, "a*": 1, "b*": 8, "C*": 9}, "sunlight_absorbed_by_an_opaque_piece_percent": 32, "daylight_through_a_10_nm_film_percent": 29, "width_of_hyperbolic_range_eV": 0.0, "absorption_of_a_small_sphere_in_water_um2_per_um3": {"400 to 700 nm": 20, "700 to 1350 nm": 3.9}, "mean_interband_ε2_from_800_to_2500_nm": 48}, "ground_state": {"method": "r²SCAN", "program": "dft", "energy_above_hull_meV_per_atom": 73, "magnetic_order": "none"}, "notes_on_the_results": {"notes": ["The free electrons' plasma energy is 5.42 eV (4.9 across c and 6.3 along c). The plasmon is given for light polarised along c, where the crystal conducts best. That polarisation's ε₁ first rises through zero at 6.27 eV, but with an ε₂ of 4.8 that is too damped to count as a plasmon. With such a loss a zero counts only if its width is under a fifth of its energy, and this one's width is 4.34 eV. That polarisation has no plasmon up to 23 eV.", "For light polarised along c, the ε₂ of the transitions between bands is already over 1 at 0.3 eV, the lowest energy that is looked at, so no onset is given.", "The absorption of a small sphere of it in water has no strong, clear peak between 0.5 and 5 eV, but rises to 76 μm² per μm³ by 5 eV. The sphere's plasmon needs ε₁ near −3.5 and a small ε₂.", "From 6.28 eV to 6.69 eV, ε₁ is negative for one polarisation and positive for another, and that is the widest of several such stretches. But to count as hyperbolic it has to be larger in size than ε₂ in both, and no such range is 0.05 eV wide. Within that stretch it comes nearest at 6.52 eV, where ε is −0.42 + 4.5i across c and 0.25 + 5.1i along c."]}, "run_times": {"this_property": ["r²SCAN single point with independent-particle optics (9 atoms, 375 k-points, 139 bands, k·p interpolation between the k-points): 84 s on 4 vCPUs (AMD EPYC)."]}}